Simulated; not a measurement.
{"series": "decomposition of an adsorbed fragment, as the site changes (reaction: CH₂* → CH* + H*; crystal: Si; face: (001)-2×1; cover of the other sites: none; top layers: with its top layer of Ge)", "what_changes": "the site", "about": "These values are gathered from the members' own records, and the series may have further members that aren't given here. A pair of members is compared in the methods that have both. The methods disagree on it if two put it in opposite orders, each by more than any stated margin, and it's otherwise too close to tell if one is within that margin. Signs are counted likewise. A percentage is null where the mean size is within the margin. Agreement between methods doesn't show that they're right.", "quantities": [{"quantity": "the barrier from the lowest earlier minimum on the surface to the saddle, in eV", "methods_and_checks": ["Plane-wave PAW DFT on slabs in VASP 6.6.1, with no zero-point terms. A learned potential proposed the structures, r²SCAN+rVV10 converged them, and any other method is a single point on those. This sort of step missed our check against measurements. Against a barrier that we estimated from the measured lifetime of SiH₃ on Si(001) and an assumed prefactor, with zero-point terms added and the lowest of our mechanisms, r²SCAN+rVV10 was 0.34 eV too low (36% of its size). On the same structures the error was 0.34 eV (37%) in HSE06-D3(BJ), 0.53 eV (56%) in rev-vdW-DF2, 0.40 eV (43%) in RPBE. These checks, and any counts of repeated searches, are from calculations in our DFT code, another code. On our DFT code's structures for 81 cases, VASP's barriers and energies differed from that code's by a mean 0.016 eV in r²SCAN+rVV10 (1.4% of their mean size), by 0.009 eV or less in HSE06-D3(BJ) and RPBE (under 1%), and by 0.031 eV in rev-vdW-DF2 (3%). In the 38 quickest of 64 cases that were repeated whole, r²SCAN+rVV10's values differed by a median 0.013 eV (1%). But three of those searches ended with another path or site, and had values up to fourfold, or 1.5 eV, apart. RPBE has no dispersion term, so can put a state that dispersion binds, as it does a large adsorbed molecule, far too high. The methods' agreement is therefore also counted without it."], "members": [{"member": "bridging neighbouring atoms of two dimers in one row (Ge and Ge)", "note": "Its own record lists a doubt.", "r²SCAN+rVV10": 2.51, "HSE06-D3(BJ)": 2.71, "rev-vdW-DF2": 2.36, "RPBE": 2.41}, {"member": "bridging the two atoms of one dimer (Ge and Ge)", "r²SCAN+rVV10": 2.62, "HSE06-D3(BJ)": 2.84, "rev-vdW-DF2": 2.54, "RPBE": 2.61}], "agreement": {"margin": 0.03, "all methods but RPBE": {"on_each_member's_sign": {"agree": 2, "disagree": 0}, "on_each_pair's_order": {"agree": 1, "disagree": 0}}, "all methods": {"on_each_member's_sign": {"agree": 2, "disagree": 0}, "on_each_pair's_order": {"agree": 1, "disagree": 0}}, "HSE06-D3(BJ) against r²SCAN+rVV10": {"on_each_member's_sign": {"agree": 2, "disagree": 0}, "on_each_pair's_order": {"agree": 1, "disagree": 0}, "mean_difference": 0.21, "mean_absolute_difference_as_percent_of_the_mean_size": 8.2, "mean_absolute_difference_in_changes_between_members_as_percent_of_their_mean_size": 18.2}, "rev-vdW-DF2 against r²SCAN+rVV10": {"on_each_member's_sign": {"agree": 2, "disagree": 0}, "on_each_pair's_order": {"agree": 1, "disagree": 0}, "mean_difference": -0.115, "mean_absolute_difference_as_percent_of_the_mean_size": 4.5, "mean_absolute_difference_in_changes_between_members_as_percent_of_their_mean_size": 63.6}, "RPBE against r²SCAN+rVV10": {"on_each_member's_sign": {"agree": 2, "disagree": 0}, "on_each_pair's_order": {"agree": 1, "disagree": 0}, "mean_difference": -0.055, "mean_absolute_difference_as_percent_of_the_mean_size": 2.1, "mean_absolute_difference_in_changes_between_members_as_percent_of_their_mean_size": 81.8}}}, {"quantity": "the largest rise on the whole way from the reactants to the products, any desorption included, in eV", "methods_and_checks": ["Plane-wave PAW DFT on slabs in VASP 6.6.1, with no zero-point terms. A learned potential proposed the structures, r²SCAN+rVV10 converged them, and any other method is a single point on those. This sort of step missed our check against measurements. Against a barrier that we estimated from the measured lifetime of SiH₃ on Si(001) and an assumed prefactor, with zero-point terms added and the lowest of our mechanisms, r²SCAN+rVV10 was 0.34 eV too low (36% of its size). On the same structures the error was 0.34 eV (37%) in HSE06-D3(BJ), 0.53 eV (56%) in rev-vdW-DF2, 0.40 eV (43%) in RPBE. These checks, and any counts of repeated searches, are from calculations in our DFT code, another code. On our DFT code's structures for 81 cases, VASP's barriers and energies differed from that code's by a mean 0.016 eV in r²SCAN+rVV10 (1.4% of their mean size), by 0.009 eV or less in HSE06-D3(BJ) and RPBE (under 1%), and by 0.031 eV in rev-vdW-DF2 (3%). In the 38 quickest of 64 cases that were repeated whole, r²SCAN+rVV10's values differed by a median 0.013 eV (1%). But three of those searches ended with another path or site, and had values up to fourfold, or 1.5 eV, apart. RPBE has no dispersion term, so can put a state that dispersion binds, as it does a large adsorbed molecule, far too high. The methods' agreement is therefore also counted without it."], "members": [{"member": "bridging neighbouring atoms of two dimers in one row (Ge and Ge)", "note": "Its own record lists a doubt.", "r²SCAN+rVV10": 2.51, "HSE06-D3(BJ)": 2.71, "rev-vdW-DF2": 2.36, "RPBE": 2.41}, {"member": "bridging the two atoms of one dimer (Ge and Ge)", "r²SCAN+rVV10": 2.62, "HSE06-D3(BJ)": 2.84, "rev-vdW-DF2": 2.54, "RPBE": 2.61}], "agreement": {"margin": 0.03, "all methods but RPBE": {"on_each_member's_sign": {"agree": 2, "disagree": 0}, "on_each_pair's_order": {"agree": 1, "disagree": 0}}, "all methods": {"on_each_member's_sign": {"agree": 2, "disagree": 0}, "on_each_pair's_order": {"agree": 1, "disagree": 0}}, "HSE06-D3(BJ) against r²SCAN+rVV10": {"on_each_member's_sign": {"agree": 2, "disagree": 0}, "on_each_pair's_order": {"agree": 1, "disagree": 0}, "mean_difference": 0.21, "mean_absolute_difference_as_percent_of_the_mean_size": 8.2, "mean_absolute_difference_in_changes_between_members_as_percent_of_their_mean_size": 18.2}, "rev-vdW-DF2 against r²SCAN+rVV10": {"on_each_member's_sign": {"agree": 2, "disagree": 0}, "on_each_pair's_order": {"agree": 1, "disagree": 0}, "mean_difference": -0.115, "mean_absolute_difference_as_percent_of_the_mean_size": 4.5, "mean_absolute_difference_in_changes_between_members_as_percent_of_their_mean_size": 63.6}, "RPBE against r²SCAN+rVV10": {"on_each_member's_sign": {"agree": 2, "disagree": 0}, "on_each_pair's_order": {"agree": 1, "disagree": 0}, "mean_difference": -0.055, "mean_absolute_difference_as_percent_of_the_mean_size": 2.1, "mean_absolute_difference_in_changes_between_members_as_percent_of_their_mean_size": 81.8}}}, {"quantity": "the reaction energy, in eV", "methods_and_checks": ["Plane-wave PAW DFT on slabs in VASP 6.6.1, with no zero-point terms. A learned potential proposed the structures, r²SCAN+rVV10 converged them, and any other method is a single point on those. This sort of step missed our check against measurements. Against a barrier that we estimated from the measured lifetime of SiH₃ on Si(001) and an assumed prefactor, with zero-point terms added and the lowest of our mechanisms, r²SCAN+rVV10 was 0.34 eV too low (36% of its size). On the same structures the error was 0.34 eV (37%) in HSE06-D3(BJ), 0.53 eV (56%) in rev-vdW-DF2, 0.40 eV (43%) in RPBE. These checks, and any counts of repeated searches, are from calculations in our DFT code, another code. On our DFT code's structures for 81 cases, VASP's barriers and energies differed from that code's by a mean 0.016 eV in r²SCAN+rVV10 (1.4% of their mean size), by 0.009 eV or less in HSE06-D3(BJ) and RPBE (under 1%), and by 0.031 eV in rev-vdW-DF2 (3%). In the 38 quickest of 64 cases that were repeated whole, r²SCAN+rVV10's values differed by a median 0.013 eV (1%). But three of those searches ended with another path or site, and had values up to fourfold, or 1.5 eV, apart. RPBE has no dispersion term, so can put a state that dispersion binds, as it does a large adsorbed molecule, far too high. The methods' agreement is therefore also counted without it."], "members": [{"member": "bridging neighbouring atoms of two dimers in one row (Ge and Ge)", "note": "Its own record lists a doubt.", "r²SCAN+rVV10": 0.3, "HSE06-D3(BJ)": 0.44, "rev-vdW-DF2": 0.29, "RPBE": 0.28}, {"member": "bridging the two atoms of one dimer (Ge and Ge)", "r²SCAN+rVV10": 1.08, "HSE06-D3(BJ)": 1.2, "rev-vdW-DF2": 1.12, "RPBE": 1.23}], "agreement": {"margin": 0.03, "all methods but RPBE": {"on_each_member's_sign": {"agree": 2, "disagree": 0}, "on_each_pair's_order": {"agree": 1, "disagree": 0}}, "all methods": {"on_each_member's_sign": {"agree": 2, "disagree": 0}, "on_each_pair's_order": {"agree": 1, "disagree": 0}}, "HSE06-D3(BJ) against r²SCAN+rVV10": {"on_each_member's_sign": {"agree": 2, "disagree": 0}, "on_each_pair's_order": {"agree": 1, "disagree": 0}, "mean_difference": 0.13, "mean_absolute_difference_as_percent_of_the_mean_size": 18.8, "mean_absolute_difference_in_changes_between_members_as_percent_of_their_mean_size": 2.6}, "rev-vdW-DF2 against r²SCAN+rVV10": {"on_each_member's_sign": {"agree": 2, "disagree": 0}, "on_each_pair's_order": {"agree": 1, "disagree": 0}, "mean_difference": 0.015, "mean_absolute_difference_as_percent_of_the_mean_size": 3.6, "mean_absolute_difference_in_changes_between_members_as_percent_of_their_mean_size": 6.4}, "RPBE against r²SCAN+rVV10": {"on_each_member's_sign": {"agree": 2, "disagree": 0}, "on_each_pair's_order": {"agree": 1, "disagree": 0}, "mean_difference": 0.065, "mean_absolute_difference_as_percent_of_the_mean_size": 12.3, "mean_absolute_difference_in_changes_between_members_as_percent_of_their_mean_size": 21.8}}}]}